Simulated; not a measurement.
{"formula": "BaMo4O8(PO4)2", "space_group": "I-42m", "property": "point defect", "of": {"defect": "Nb on Mo's site"}, "method": {"name": "DD-RSH-CAM supercell at one k-point, with the atoms held where r²SCAN left them after a search in PBEsol, and corrected for its size", "program": "VASP 6.6.1, with our DFT code for the band gap and the permittivities, and pydefect 0.10.1 for the correction", "known_error": "Four deep acceptors' levels were 0.4 to 1.2 eV deeper than measured."}, "notes": ["Charges from +1 to −1 were calculated, in a supercell of 92 atoms whose images lie 10.6 Å apart. There, at one mean-value k-point, away from Γ, VASP relaxed nine defect structures with PBEsol, and then, with r²SCAN, the best at each charge that the defect held. A relaxation stops, often at its first step in the second functional, once it is predicted to gain under 4 meV more in the first or 8 meV in the second, and that gain is counted. One that runs out of steps may have up to 50 meV left. The size correction (after Kumagai and Oba) uses a static permittivity of 7.6 to 9.0 by axis.", "Where Nb has a partly filled d or f shell, its levels are less sure, since its structures and spins come from semilocal functionals, and a hybrid too can misplace such a shell.", "This Nb has no valence electron left to give once the defect's charge is −1, so at +1 the further holes are on the host's atoms. Only the nearest neighbours are listed, so longer bonds may be left out.", "The remaining notes are on the crystal's structure and ground state.", "The gap in r²SCAN is typically 20 to 30% too narrow, by our tests."], "caution": "Some of these results are doubtful; see the notes after them.", "values": {"host_band_gap_eV": 4.46, "stable_charges": [1, 0, -1], "transition_levels": [{"charges": "+1/0", "above_valence_band_eV": 1.32, "below_conduction_band_eV": 3.14}, {"charges": "0/-1", "above_valence_band_eV": 3.5, "below_conduction_band_eV": 0.96}]}, "structure": {"cell": {"a": 7.475, "c": 11.254}, "sites": [["Ba", "2a", 0, 0, 0], ["Mo", "8i", 0.1219, 0.1219, 0.3697], ["P", "4c", 0, 0.5, 0], ["O", "8i", 0.1291, 0.1291, 0.5865], ["O", "8i", 0.1411, 0.1411, 0.2211], ["O", "16j", 0.1144, 0.3744, 0.9222]], "relaxed_in": "r²SCAN", "starting_structure": "a measured one from the Crystallography Open Database"}, "ground_state": {"method": "r²SCAN", "program": "our DFT code", "energy_above_hull_meV_per_atom": 0, "magnetic_order": "none"}, "notes_on_the_results": {"notes": ["VASP then ran DD-RSH-CAM on three of the defect's structures and on the perfect cell, with the atoms held. Those are the states that were stable in r²SCAN or might become so, with any other spin that lay lowest in PBEsol but that neither of the two could hold, and the hybrid hasn't tested any other charge. The valence-band top is the perfect cell's highest level, moved by r²SCAN's step from its k-point to the true top, and the gap of 4.5 eV is DD-RSH-CAM's by our DFT code. DD-RSH-CAM's share of exact exchange falls from 100% at short range to 27% at long range, which is the inverse of the crystal's electronic permittivity, and is half way between at 0.3 Å. Where a band edge is made of d levels whose shell isn't full, DD-RSH-CAM's gap can be far too wide: by 1 to 3 eV in the monoxides from MnO to NiO (Liu et al., 2020, J. Phys.: Condens. Matter 32, 015502). In our tests it is 0.7 eV too wide in TiO₂, whose shell is empty, and in LiCoO₂, whose cobalt has no moment, it is 6.5 eV where HSE06 gives 4.2.", "As the Fermi level rises through the gap, the defect's charge goes from +1 to 0, then −1. (+1/0) lies 1.32 eV above the valence-band top and 3.14 eV below the conduction-band bottom. (0/−1) lies 3.50 eV above the valence-band top and 0.96 eV below the conduction-band bottom.", "Counting from the valence-band top, the study from r²SCAN's energies, in HSE06's gap of 3.2 eV, has (+1/0) at 0.99 eV; (0/−1) at 2.24 eV. That puts (+1/0) 2.22 eV and (0/−1) 0.98 eV below HSE06's conduction-band bottom.", "At a charge of −1, it has 5 O at 1.78 to 2.14 Å, where Mo had 5 O at 1.69 to 2.06 Å. At a charge of 0, with one unpaired electron and 77% of the atoms' spin on one Mo, it has 5 O at 1.76 to 2.04 Å, where Mo had 5 O at 1.69 to 2.06 Å. At a charge of +1, it has 5 O at 1.75 to 2.05 Å, where Mo had 5 O at 1.69 to 2.06 Å.", "At a charge of +1, DD-RSH-CAM leaves a force of 1.3 eV/Å, net of any in the perfect cell, on an atom, so that state might gain up to some tenths of an eV by relaxing."]}, "run_times": {"this_property": ["Our DFT code, r²SCAN DFPT permittivity and Born charges with their ground state (23 atoms, 75 k-points, further k-points of its own for the field's response): 15 s on 16 vCPUs (AMD EPYC).", "Our DFT code, RPA@r²SCAN dielectric matrix at one q-point with its ground state (23 atoms, 4 k-points, 1,311 empty bands, 150 eV screening cutoff): 67 s on 16 vCPUs (AMD EPYC).", "Our DFT code, DD-RSH-CAM single point (23 atoms, 3×3×3 k-mesh): 50 s on 16 vCPUs (AMD EPYC).", "Our DFT code, DD-RSH-CAM's screened stand-in single point with band energies (23 atoms, 3×3×3 k-mesh, bands at 5 k-points): 2.6 min on 16 vCPUs (AMD EPYC).", "Our DFT code, r²SCAN single point (23 atoms, 3×3×3 k-mesh): 10 s on 4 vCPUs (AMD EPYC).", "Our DFT code, HSE06 single point with band energies (23 atoms, 3×3×3 k-mesh, bands at 5 k-points): 2.1 min on 16 vCPUs (AMD EPYC).", "Our DFT code, r²SCAN single point with band energies (23 atoms, 75 k-points, bands at 4 k-points): 17 s on 4 vCPUs (AMD EPYC).", "Our DFT code, r²SCAN DFPT Γ-point phonons, permittivity and Born charges with their ground state (23 atoms, 75 k-points, further k-points of its own for the field's response): 71 s on 16 vCPUs (AMD EPYC).", "pydefect, finite-size charge corrections, 10 runs: 2 to 3 s each on 4 vCPUs (AMD EPYC), summing to 26 s.", "Its runs, timed or not, include those on the perfect crystal, and the semilocal search for the defect's structures."]}}